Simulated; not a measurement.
{"formula": "LaNiRhGa2", "space_group": "P4/nmm", "property": "plasma frequency and Fermi velocity", "method": {"name": "r²SCAN", "program": "The DFT code and BoltzTraP2 26.3.1", "known_error": "In our tests on 28 metals, its plasma frequencies missed the measured ones by 13% in the median and were mostly too high, most of all in the magnets Fe and FeSn, at 1.7 and 2.6 times the measured."}, "notes": ["BoltzTraP2 interpolated the bands from 126 irreducible k-points. The sums over the Fermi surface are at 300 K, without spin–orbit coupling. The plasma frequency is Drude's, unscreened. All electrons are taken to have one mean free path λ, which isn't calculated. Correlations that make electrons heavier are left out."], "values": {"plasma_frequency_eV": 4.51, "rms_fermi_velocity_1e5_m_per_s": 4.73, "resistivity_times_mean_free_path_1e-16_ohm_m2": 11.9, "lowest_plasma_frequency_eV": 3.24, "highest_plasma_frequency_eV": 5.02, "resistivity_times_mean_free_path_along_best_axis_1e-16_ohm_m2": 9.44, "resistivity_times_mean_free_path_along_worst_axis_1e-16_ohm_m2": 24.6}, "structure": {"origin_choice": 2, "cell": {"a": 4.283, "c": 9.916}, "sites": [["La", "2c", 0.25, 0.25, 0.2381], ["Ni", "2a", 0.75, 0.25, 0], ["Rh", "2c", 0.25, 0.25, 0.6344], ["Ga", "2b", 0.75, 0.25, 0.5], ["Ga", "2c", 0.25, 0.25, 0.8909]], "relaxed_in": "r²SCAN", "starting_structure": "a calculated one from the Open Quantum Materials Database"}, "ground_state": {"method": "r²SCAN", "program": "dft", "energy_above_hull_meV_per_atom": 42, "magnetic_order": "none"}, "notes_on_the_results": {"notes": ["The plasma frequency is 5.02 eV in the ab plane and 3.24 along c, with a root mean square of 4.51. On their own k-mesh, these sums have 0.63 states per eV and atom at the Fermi level.", "The resistivity times λ is 9.44 × 10⁻¹⁶ Ω m² in the ab plane and 24.6 along c, with a harmonic mean of 11.9.", "The remaining notes are on the crystal's structure and ground state.", "The crystal lies 42 meV per atom above another structure of this formula, one from OQMD in space group P4/nmm too but with its atoms arranged differently."]}, "run_times": {"this_property": ["r²SCAN single point with band energies (10 atoms, 256 k-points, bands at 50 k-points): 20 s on 4 vCPUs (Intel Xeon).", "r²SCAN single point with band energies, 2 runs (10 atoms, 256 k-points): 7 s (bands at 126 k-points) and 9 s (bands at 320 k-points) on 16 vCPUs.", "BoltzTraP2, band interpolation and Boltzmann transport, 2 runs (10 atoms, 9 bands): 3 s (50 irreducible k-points) and 3 s (126 irreducible k-points) on 4 vCPUs (Intel Xeon).", "Together these used 6.0 vCPU-minutes."]}}